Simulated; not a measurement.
{"subject": "Diffusion of one Rh adatom at a B step (with a triangular microfacet), with Zn in every second site of its edge, of Rh(111)", "series": ["Rh adatoms at a B step (with a triangular microfacet) of Rh(111), with a solute in its edge, in which the solute changes"], "substrate": "The cell has Rh₉₄Zn₂ and one adatom, in 10.69 × 12.54 Å at 90°, and is 24.7 Å high. It was cut from the fcc crystal (a = 3.780 Å in PBEsol), with close-packed rows along x, and its lowest 48 atoms are held. The slab is the vicinal (3 3 2) face, whose straight steps have no kinks and lie only five or six rows apart. The added element's arrangement is a chosen model, and wasn't compared with others, such as mixed, clustered or misfitted ones. The clean slab was relaxed in each semilocal method, also from one random shake, which found nothing lower by over 0.02 eV. No other reconstruction was tried, whatever the real face does.", "method": {"PBEsol": "Plane-wave PAW in the DFT code, with a cutoff of 420 eV (the middle of a smooth one), 3 × 3 k-points centred on Γ, Gaussian smearing of 0.15 eV extrapolated to zero, and a dipole correction. Spin is collinear, with a free moment. Each site and saddle is converged to 0.03 eV/Å on DFT's own forces, and each saddle's DFT curvature along its path is negative or nearly zero, unless a doubt says otherwise. Forces had an SCF tolerance of 1e-6 eV an atom, which is looser than the default. Each energy had the default, and the program's search for lower electronic states. In a magnetic slab that search keeps the order of the slab's moments.", "r²SCAN+rVV10": "Converged in the same way at its own lattice constant (+0.2%), with a cutoff of 450 eV. Its points began at PBEsol's, and it had no search of its own for other sites or paths.", "RPBE": "Converged in the same way at its own lattice constant (+1.9%), with a cutoff of 420 eV. Its points began at PBEsol's, and it had no search of its own for other sites or paths.", "search": "The learned potential PET-MAD-S v1.6.0, corrected to this case's 44 PBEsol points, proposed the structures. From 26 unlike places it found 6 sites and traced 6 paths between sites, and 3 exchanges with one surface atom, of which DFT followed the lowest if it came within about 0.6 eV of the hops. Every energy here is DFT's, but which sites a saddle joins, and the stability of each point in other directions, rest on that corrected potential.", "left_out": "The energies have no zero-point or thermal part, and no spin–orbit coupling. The cell is neutral, and the surface has no defects but those named."}, "known_errors": ["Against 5 measured barriers along steps, r²SCAN+rVV10's median error is 35% (0.27 eV), and against 10 measured Ehrlich–Schwoebel barriers it is 0.15 eV (120% of their mean size), with 0.68 eV the worst. PBEsol's are 39% and 136%, and RPBE's 30% and 98%. Always guessing the median measured value would err by 18% and 0.05 eV (44%), so both miss our marks. It was noticed afterwards that one measured descent probably counts from a trap at the step's brink. Counted so, r²SCAN+rVV10's median error falls to 0.10 eV (85%), which still misses. Real steps have kinks, at which descent can be easier. On flat faces, mostly of metals, r²SCAN+rVV10's barriers have a median error of 26% against 87 measurements, which misses our mark of 20%.", "Against 26 measured adsorption energies of metal atoms, nearly all on metals, r²SCAN+rVV10's median error is 26% (0.53 eV; always guessing the measured median gives 15%), and it binds too strongly in 21. That misses our mark of 10%.", "A harder search from other starts, begun on another potential, was made for 7 random cases of this sort (1 slower one had not ended, and may do worse). It changed none of 27 barriers by over 0.03 eV, and 1 more had a value in only one of the searches. Rearranged structures are only met by chance, and it met one over 0.1 eV below the usual search's lowest in none of those cases.", "In 4 random cases at steps, one more layer with a finer k-mesh and more vacuum changed barriers by a mean of 0.02 eV (4% of their mean size) and at most 0.05 eV, and adsorption energies by a mean of 0.01 eV (1% or less of their mean size) and at most 0.01 eV. It changed one case's Ehrlich–Schwoebel barriers by more, from +0.09 to -0.06 eV by a hop, and from -0.07 to -0.16 by exchange. Wider terraces weren't tried. "], "meanings": "An adsorption energy is from the clean slab and the free atom, and is negative where the atom binds. The terrace's hop runs along the step, between the first and second rows behind the edge's own. A barrier for descending counts from the lowest site at the brink, or from the terrace's if the brink has none. An Ehrlich–Schwoebel barrier is the descent's saddle less that of the terrace's hop. In an exchange the adatom takes the place of an atom of the edge, and pushes it out to the step's foot. Exchange on the terrace and along the foot isn't covered, though on some (100) faces it is the terrace's easier move.", "doubts": ["Some of these results are doubtful; see the notes after them."], "energies_eV": {"barrier for hopping on the terrace": {"RPBE": 0.196}, "barrier for hopping along the step's foot": {"PBEsol": 0.615, "r²SCAN+rVV10": 0.544, "RPBE": 0.538}, "barrier for descending by a hop": {"PBEsol": 1.014, "r²SCAN+rVV10": 0.894, "RPBE": 0.815}, "Ehrlich–Schwoebel barrier, by a hop": {"PBEsol": 0.784, "r²SCAN+rVV10": 0.763, "RPBE": 0.616}, "barrier for descending by exchange": {"PBEsol": 0.363, "r²SCAN+rVV10": 0.243, "RPBE": 0.286}, "Ehrlich–Schwoebel barrier, by exchange": {"PBEsol": 0.132, "r²SCAN+rVV10": 0.112, "RPBE": 0.088}, "energy at the step's foot, from the terrace": {"PBEsol": -0.919, "r²SCAN+rVV10": -0.838, "RPBE": -0.692}, "adsorption energy at the step's foot": {"PBEsol": -5.859, "r²SCAN+rVV10": -5.024, "RPBE": -4.33}, "adsorption energy in the rearranged structure": {"PBEsol": -6.48}}, "agreement_between_methods": ["The barrier for hopping along the step's foot spans 0.077 eV among these 3 methods, or 14% of their mean size.", "The adsorption energy at the step's foot spans 1.529 eV among these 3 methods, or 30% of their mean size.", "Of descent by a hop and descent by exchange, descent by exchange is lower in PBEsol, r²SCAN+rVV10 and RPBE.", "They agree on the sign of each energy that more than one of them gives."], "rates_per_second": {"about": "At 25, 100, 250 and 400 °C, for crossing one copy of that saddle from the site that its barrier counts from, by transition-state theory with no tunnelling or recrossing. Every method takes PBEsol's prefactors, which treat the adatom alone, on a held slab, as a quantum harmonic oscillator. The prefactors haven't been checked against measurements, and an error of 0.1 eV in a barrier changes a rate 49-fold at 25 °C and 5.6-fold at 400 °C.", "hopping on the terrace": {"prefactor": "1.7e12, 1.7e12, 1.7e12, 1.7e12 (assumed to be that for hopping along the step's foot, so these rates may be tenfold off or more)", "PBEsol": "3.7e8, 2.0e9, 1.4e10, 4.1e10", "r²SCAN+rVV10": "5.3e8, 2.7e9, 1.7e10, 4.8e10", "RPBE": "8.4e8, 3.9e9, 2.2e10, 5.9e10", "fastest_over_slowest": "2.3, 1.9, 1.6, 1.4"}, "hopping along the step's foot": {"prefactor": "1.7e12, 1.7e12, 1.7e12, 1.7e12 (from vibrations of 2.3, 3.5 and 5.4 THz at the site, and 4.7 and 5.4 THz across the saddle)", "PBEsol": "7.0e1, 8.6e3, 2.1e6, 4.3e7", "r²SCAN+rVV10": "1.1e3, 7.8e4, 1.0e7, 1.5e8", "RPBE": "1.4e3, 9.4e4, 1.1e7, 1.6e8", "fastest_over_slowest": "20, 11, 5.5, 3.8"}, "descending by a hop": {"prefactor": "1.8e12, 1.8e12, 1.8e12, 1.8e12 (from vibrations of 2.3, 3.2 and 6.1 THz at the site, and 4.1 and 6.0 THz across the saddle)", "PBEsol": "1.3e-5, 3.6e-2, 3.1e2, 4.6e4", "r²SCAN+rVV10": "1.4e-3, 1.5e0, 4.4e3, 3.6e5", "RPBE": "3.0e-2, 1.8e1, 2.5e4, 1.4e6", "fastest_over_slowest": "2.3e3, 4.9e2, 83, 31"}, "descending by exchange": {"prefactor": "1.7e12, 1.7e12, 1.7e12, 1.7e12 (assumed to be that for hopping along the step's foot, so these rates may be tenfold off or more)", "PBEsol": "1.3e6, 2.2e7, 5.5e8, 3.3e9", "r²SCAN+rVV10": "1.3e8, 9.0e8, 7.9e9, 2.6e10", "RPBE": "2.5e7, 2.4e8, 3.0e9, 1.3e10", "fastest_over_slowest": "1.1e2, 42, 14, 7.9"}}, "sites_and_saddles_in_PBEsol": {"terrace site": {"nearest_neighbours_A": "3 Rh at 2.45", "distance_beyond_the_edge's_row_A": -3.03, "height_over_the_edge's_row_A": 1.97, "most_displaced_atom_of_the_slab": "Rh, by 0.08 Å", "adatom's_Bader_charge_e": 0.0, "adatom's_Hirshfeld_moment_muB": 0.0, "change_in_the_work_function_eV": -0.31, "atoms_around_the_adatom_A": "Rh 0.00 0.00 0.00; Rh 0.00 -1.21 -2.12; Rh 1.37 1.11 -1.71; Rh -1.37 1.11 -1.71; Zn 0.00 3.36 -1.37; Rh 2.68 -1.16 -2.15; Rh -2.68 -1.16 -2.15"}, "saddle on the terrace": {"nearest_neighbours_A": "1 Rh at 2.39, 1 Rh at 2.40, 1 Rh at 2.86", "distance_beyond_the_edge's_row_A": -3.34, "height_over_the_edge's_row_A": 1.95, "most_displaced_atom_of_the_slab": "Rh, by 0.13 Å", "adatom's_Bader_charge_e": 0.0, "adatom's_Hirshfeld_moment_muB": 0.24, "cell's_moment_muB": 0.43, "change_in_the_work_function_eV": -0.29, "adatom's_rough_share_of_the_motion_along_the_path": 0.96, "atoms_around_the_adatom_A": "Rh 0.00 0.00 0.00; Rh 0.70 -0.92 -2.09; Rh -0.75 1.51 -1.71; Rh 1.91 1.36 -1.63; Rh -2.01 -0.82 -2.01; Rh 0.63 3.66 -1.32; Rh 3.33 -0.84 -2.07; Rh -0.71 -3.13 -2.47; Rh -3.41 1.40 -1.70; Rh -0.71 0.27 -4.07"}, "site at the brink": {"energy_over_the_terrace_site_eV": -0.014, "nearest_neighbours_A": "2 Rh at 2.43, 1 Rh at 2.51", "distance_beyond_the_edge's_row_A": -1.65, "height_over_the_edge's_row_A": 1.94, "most_displaced_atom_of_the_slab": "Rh, by 0.08 Å", "adatom's_Bader_charge_e": -0.02, "adatom's_Hirshfeld_moment_muB": 0.0, "change_in_the_work_function_eV": -0.28, "atoms_around_the_adatom_A": "Rh 0.00 0.00 0.00; Rh 1.40 -0.29 -1.96; Rh -1.40 -0.29 -1.96; Rh 0.00 1.93 -1.60; Rh 0.00 -2.53 -2.34; Zn -2.69 1.99 -1.56; Zn 2.69 1.99 -1.56; Rh 0.00 0.91 -3.96"}, "saddle of the descent by a hop": {"energy_over_the_terrace_site_eV": 1.0, "nearest_neighbours_A": "1 Rh at 2.26, 1 Zn at 2.38", "distance_beyond_the_edge's_row_A": 0.96, "height_over_the_edge's_row_A": 1.5, "most_displaced_atom_of_the_slab": "Rh, by 0.18 Å", "adatom's_Bader_charge_e": -0.09, "adatom's_Hirshfeld_moment_muB": 0.0, "change_in_the_work_function_eV": -0.24, "adatom's_rough_share_of_the_motion_along_the_path": 0.96, "atoms_around_the_adatom_A": "Rh 0.00 0.00 0.00; Rh -1.37 -0.69 -1.66; Zn 1.65 -0.65 -1.58; Rh 0.14 -2.89 -1.97; Rh 0.14 0.56 -3.49; Zn -3.92 -0.66 -1.58"}, "saddle of the descent by exchange": {"energy_over_the_terrace_site_eV": 0.349, "nearest_neighbours_A": "1 Rh at 2.39, 1 Rh at 2.40", "distance_beyond_the_edge's_row_A": -0.98, "height_over_the_edge's_row_A": 1.96, "most_displaced_atom_of_the_slab": "Zn, by 0.12 Å", "adatom's_Bader_charge_e": -0.08, "adatom's_Hirshfeld_moment_muB": 0.26, "cell's_moment_muB": 0.46, "change_in_the_work_function_eV": -0.24, "adatom's_rough_share_of_the_motion_along_the_path": 0.93, "atoms_around_the_adatom_A": "Rh 0.00 0.00 0.00; Rh 0.80 1.36 -1.79; Rh -0.61 -0.96 -2.11; Zn -1.88 1.30 -1.59; Rh 2.07 -0.91 -2.06; Rh -3.27 -0.94 -2.11; Zn 3.46 1.33 -1.70; Rh 0.77 -3.18 -2.49; Rh 0.79 0.26 -4.11"}, "site at the step's foot": {"energy_over_the_terrace_site_eV": -0.919, "nearest_neighbours_A": "2 Rh at 2.52, 1 Rh at 2.53, 1 Rh at 2.65, 1 Zn at 2.66", "distance_beyond_the_edge's_row_A": 2.28, "height_over_the_edge's_row_A": -0.05, "most_displaced_atom_of_the_slab": "Zn, by 0.08 Å", "adatom's_Bader_charge_e": -0.07, "adatom's_Hirshfeld_moment_muB": 0.0, "change_in_the_work_function_eV": -0.06, "atoms_around_the_adatom_A": "Rh 0.00 0.00 0.00; Rh -0.13 -1.04 -2.29; Rh 1.19 -2.20 -0.35; Rh 1.23 1.25 -1.82; Rh -1.46 1.22 -1.84; Zn -1.49 -2.19 -0.26; Rh 2.57 -1.02 -2.24; Rh -2.82 -1.02 -2.24; Rh -0.11 3.53 -1.47"}, "saddle along the step's foot": {"energy_over_the_terrace_site_eV": -0.304, "nearest_neighbours_A": "1 Zn at 2.38, 1 Rh at 2.41, 2 Rh at 2.64", "distance_beyond_the_edge's_row_A": 2.09, "height_over_the_edge's_row_A": -0.09, "most_displaced_atom_of_the_slab": "Zn, by 0.39 Å", "adatom's_Bader_charge_e": -0.09, "adatom's_Hirshfeld_moment_muB": 0.0, "change_in_the_work_function_eV": -0.07, "adatom's_rough_share_of_the_motion_along_the_path": 0.88, "atoms_around_the_adatom_A": "Rh 0.00 0.00 0.00; Zn 0.00 -2.38 -0.03; Rh 0.00 1.50 -1.88; Rh 1.32 -0.83 -2.13; Rh -1.33 -0.83 -2.13; Rh 2.62 -2.07 -0.25; Rh -2.63 -2.07 -0.25; Rh 2.67 1.45 -1.79; Rh -2.67 1.45 -1.79; Rh 0.00 -3.15 -2.60; Rh 1.35 3.72 -1.42; Rh -1.35 3.72 -1.42"}, "rearranged structure": {"energy_over_the_terrace_site_eV": -1.54, "nearest_neighbours_A": "1 Rh at 2.58, 2 Rh at 2.63, 2 Rh at 2.64, 1 Zn at 2.64, 1 Rh at 2.66, 1 Rh at 2.67", "distance_beyond_the_edge's_row_A": 0.01, "height_over_the_edge's_row_A": 0.01, "most_displaced_atom_of_the_slab": "Zn, by 2.62 Å, with its neighbours 1 Rh at 2.51, 2 Rh at 2.59, 1 Rh at 2.63, 1 Rh at 2.64 Å", "adatom's_Bader_charge_e": -0.1, "adatom's_Hirshfeld_moment_muB": 0.0, "change_in_the_work_function_eV": -0.01, "atoms_around_the_adatom_A": "Rh 0.00 0.00 0.00; Rh -0.01 -1.08 -2.35; Rh 1.35 1.25 -1.88; Rh -1.35 -2.23 -0.36; Rh 2.64 -0.02 -0.02; Rh 1.33 -2.25 -0.37; Zn -1.34 2.25 0.31; Rh -2.66 0.00 0.00; Rh -1.35 1.20 -1.97; Rh 2.67 -1.07 -2.34; Rh -2.69 -1.07 -2.34; Rh 0.00 3.51 -1.51"}}, "clean_surface": {"work_function_eV": {"PBEsol": 5.01, "r²SCAN+rVV10": 4.96, "RPBE": 4.7}, "largest_Hirshfeld_moment_of_an_atom_muB": {"PBEsol": 0.0, "r²SCAN+rVV10": 0.75, "RPBE": 0.0}}, "free_atom": {"moment_muB": {"PBEsol": 3.0, "r²SCAN+rVV10": 3.0, "RPBE": 3.0}}, "notes_on_the_results": {"doubts": ["The search met a structure in which the atom has gone beneath the surface, or displaced or reacted with its atoms, and which is 0.62 eV lower in PBEsol. So any barriers are those of a metastable adatom. In PBEsol that structure is the exchange's end.", "The clean slab is magnetic in r²SCAN+rVV10 (up to 0.75 μB on an atom), but not in PBEsol and RPBE. That magnetism may be an error of the functional, which its values then carry."]}, "run_times": ["r²SCAN+rVV10 relaxation of a bulk metal in the DFT code (1 atoms): 9 s on 8 vCPUs (AMD EPYC).", "r²SCAN+rVV10 relaxation of a clean slab (96 atoms): 8,577 s on 16 vCPUs (Intel Xeon).", "PBEsol relaxation of a bulk metal in the DFT code (1 atoms): 8 s on 8 vCPUs (AMD EPYC).", "PBEsol relaxation of a clean slab, 2 runs (96 atoms): 175 to 470 s each on 16 vCPUs (AMD EPYC).", "search for sites and paths on the learned potential PET-MAD-S v1.6.0 (97 atoms): 459 s on 8 vCPUs (AMD EPYC).", "PBEsol single points that steer the search in the DFT code, 10 runs (97 atoms): 172 to 793 s each on 16 vCPUs (AMD EPYC, Intel Xeon).", "search for sites and paths on the learned potential PET-MAD-S v1.6.0, corrected to the DFT points so far, 5 runs (97 atoms): 284 to 838 s each on 8 vCPUs (AMD EPYC, Intel Xeon).", "PBEsol points that settle a minimum, and its search for lower states, in the DFT code, 5 runs (97 atoms): 489 to 743 s each on 16 vCPUs (AMD EPYC).", "PBEsol points that settle a saddle, and its search for lower states, in the DFT code, 6 runs (97 atoms): 712 to 3,678 s each on 16 vCPUs (AMD EPYC, Intel Xeon).", "PBEsol single point of a clean slab, with the search for lower states, in the DFT code (96 atoms): 906 s on 16 vCPUs (Intel Xeon).", "PBEsol states of a free atom in the DFT code (1 atoms): 15 s on 8 vCPUs (AMD EPYC).", "PBEsol single points for the adatom's vibrations in the DFT code, 6 runs (97 atoms): 240 to 1,439 s each on 16 vCPUs (AMD EPYC, Intel Xeon 6975P-C, Intel Xeon Platinum 8488C).", "r²SCAN+rVV10 single point of a clean slab, with the search for lower states, in the DFT code (96 atoms): 2,504 s on 16 vCPUs (Intel Xeon Platinum 8375C).", "r²SCAN+rVV10 states of a free atom in the DFT code (1 atoms): 35 s on 8 vCPUs (AMD EPYC).", "r²SCAN+rVV10 points that settle a minimum, and its search for lower states, in the DFT code, 3 runs (97 atoms): 834 to 1,981 s each on 32 vCPUs (AMD EPYC, Intel Xeon).", "r²SCAN+rVV10 points that settle a saddle, and its search for lower states, in the DFT code, 6 runs (97 atoms): 789 to 1,823 s each on 32 vCPUs (AMD EPYC, Intel Xeon).", "RPBE relaxation of a bulk metal in the DFT code (1 atoms): 8 s on 8 vCPUs (AMD EPYC).", "RPBE relaxation of a clean slab, 2 runs (96 atoms): 284 to 546 s each on 16 vCPUs (AMD EPYC).", "RPBE single point of a clean slab, with the search for lower states, in the DFT code (96 atoms): 1,062 s on 16 vCPUs (Intel Xeon).", "RPBE states of a free atom in the DFT code (1 atoms): 13 s on 8 vCPUs (AMD EPYC).", "RPBE points that settle a minimum, and its search for lower states, in the DFT code, 3 runs (97 atoms): 933 to 2,151 s each on 16 vCPUs (Intel Xeon, Intel Xeon 6975P-C, Intel Xeon Platinum 8488C).", "RPBE points that settle a saddle, and its search for lower states, in the DFT code, 6 runs (97 atoms): 642 to 1,891 s each on 16 vCPUs (AMD EPYC, AMD EPYC 9755, Intel Xeon, Intel Xeon 6975P-C).", "r²SCAN+rVV10 points that settle a minimum, and its search for lower states, in the DFT code, 2 runs (97 atoms): 76 to 79 s each on one H100.", "RPBE points that settle a minimum, and its search for lower states, in the DFT code, 2 runs (97 atoms): 46 to 49 s each on one H100."]}